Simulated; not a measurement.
{"formula": "CdBeTe2", "space_group": "I-42d", "property": "Bader charges", "method": {"name": "r²SCAN+rVV10, with Bader's analysis of the density", "program": "our DFT code", "known_error": "In our tests on over 100 crystals, our DFT code's and VASP's mean charges of an element differed by 0.01 e in the median, and by about 0.3 e at most, in perchlorates, where our DFT code's match a calculation with all the electrons."}, "notes": ["A Bader charge is not an oxidation state: in a salt it's usually smaller, and in an alloy it also counts how the atoms share the space.", "Our own script averages the atoms' charges, and gives any maximum of the density on a bond between two like atoms of a non-metal or metalloid to those atoms.", "The values leave out spin–orbit coupling.", "The remaining notes are on the crystal's structure and ground state.", "The gap in r²SCAN+rVV10 is typically 20 to 30% too narrow, by our tests.", "With spin–orbit coupling a gap in r²SCAN+rVV10 is usually too narrow, so it needn't be nearer the real one than the gap without."], "structure": {"cell": {"a": 6.141, "c": 11.774}, "sites": [["Cd", "4a", 0, 0, 0], ["Be", "4b", 0, 0, 0.5], ["Te", "8d", 0.3002, 0.25, 0.125]], "relaxed_in": "r²SCAN+rVV10", "starting_structure": "a calculated one from the Alexandria database"}, "values": {"mean_charges_e": {"Cd": 0.59, "Be": 1.55, "Te": -1.07}, "mean_basin_volumes_Å3": {"Cd": 23.6, "Be": 3.1, "Te": 42.2}}, "ground_state": {"method": "r²SCAN+rVV10", "program": "our DFT code", "energy_above_hull_meV_per_atom": 18, "magnetic_order": "none"}, "run_times": {"this_property": ["Our DFT code, r²SCAN+rVV10 single point with Bader charges (8 atoms, 200 k-points): 28 s on 4 vCPUs (AMD EPYC)."]}}